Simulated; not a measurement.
{"formula": "Gd2V2O7", "space_group": "Fd-3m", "property": "lattice thermal conductivity", "of": {"temperature_K": 300}, "method": {"name": "harmonic phonons by finite displacements in r²SCAN+U", "program": "Our DFT code for the forces and phonopy 4.13 for the interpolation, with our own scripts for the force constants and sums", "known_error": "In our tests of r²SCAN, 11 of 136 crystals with a measured structure had an imaginary mode, and in 7 crystals whose lowest mode was at 20i to 73i cm⁻¹, VASP's lay within 9 cm⁻¹ of it."}, "notes": ["Its magnetic state has less symmetry than its space group, as has any distortion that comes with it, which can split modes, and where it makes two kinds of one named point, the softer is listed.", "The remaining notes are on the crystal's structure and ground state.", "In our tests on oxides, the gap in r²SCAN with a U missed measured ones by 0.5 eV on average, and was about as often too wide as too narrow.", "r²SCAN+U can choose the wrong magnetic order, or give one to a crystal that really has none."], "caution": "The crystal's structure or ground state is in some doubt; see the notes after the results.", "values": {"conductivity_W_per_m_K": null}, "structure": {"origin_choice": 2, "cell": {"a": 10.087}, "sites": [["Gd", "16c", 0, 0, 0], ["V", "16d", 0.5, 0.5, 0.5], ["O", "8a", 0.125, 0.125, 0.125], ["O", "48f", 0.4221, 0.125, 0.125]], "relaxed_in": "r²SCAN+U (U = 1 eV on V)", "starting_structure": "a calculated one from the Alexandria database"}, "ground_state": {"method": "r²SCAN+U", "program": "our DFT code", "energy_above_hull_meV_per_atom": 61, "magnetic_order": "ferrimagnetic", "kind_of_order_is_decided_in_this_method": false}, "notes_on_the_results": {"notes": ["No conductivity was calculated, since the Boltzmann equation needs every phonon to be real.", "There are imaginary modes at 5 of the 5 wavevectors that were calculated. The lowest calculated mode is 324i cm⁻¹ at X. It has 86% of its kinetic energy on O and 14% on V. O moves furthest. So the crystal, as calculated, would distort at 0 K.", "The remaining notes are on the crystal's structure and ground state.", "Learned potentials relaxed some other structures of this formula and put them higher, and DFT didn't calculate them, so one may still be lower.", "The magnetic order is undecided, since the lowest states are too close to rank with confidence."]}, "run_times": {"this_property": ["Our DFT code, r²SCAN+U single point, 94 runs (spin-polarised): from 37 s (22 atoms, 6×6×6 k-mesh) to 10 min (44 atoms, 108 k-points) on 16 vCPUs (AMD EPYC), summing to 9.0 h.", "Our DFT code, PBEsol+U single point, 5 runs (22 atoms, spin-polarised): from 12 s (3×3×3 k-mesh, light settings) to 45 s (144 k-points) on 4 vCPUs (AMD EPYC), summing to 1.9 min.", "Our DFT code, PBEsol+U single point (22 atoms, 6×6×6 k-mesh, spin-polarised): 27 s on 16 vCPUs (AMD EPYC).", "Our DFT code, PBEsol+U search for the lowest filling of the orbitals, 2 runs (22 atoms, 2×2×2 k-mesh, spin-polarised, light settings): 14 s to 2.5 min each on 4 vCPUs (AMD EPYC).", "Our DFT code, PBEsol+U relaxation (22 atoms, 4×4×4 k-mesh, spin-polarised, 5 steps): 22 s on 16 vCPUs (AMD EPYC).", "Our DFT code, PBEsol+U single point with band energies, 3 runs (22 atoms, 144 k-points, spin-polarised): from 21 s (bands at 19 k-points) to 36 s (bands at 99 k-points) on 16 vCPUs (AMD EPYC), summing to 92 s.", "Our DFT code, PBEsol+U DFPT permittivity and Born charges with their ground state (22 atoms, 144 k-points, 288-point k-mesh for the field's response in a reduced basis, spin-polarised): 7.1 min on 32 vCPUs (AMD EPYC).", "phonopy, phonon spectrum and thermal properties from given force constants (22 atoms): 4 s on 4 vCPUs (AMD EPYC).", "phonopy, phonon density of states from given force constants (22 atoms): 3 s on 4 vCPUs (AMD EPYC).", "Together these used 149 vCPU-hours."]}}